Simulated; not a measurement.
{"formula": "CaAg2NpCl8", "space_group": "P2/m", "property": "relaxed structure and formation energy", "method": {"name": "r²SCAN+rVV10", "program": "dft", "known_error": "On compounds of Pa to Cm in our tests, with or without rVV10, it missed over 50 measured formation enthalpies by 0.07 to 0.08 eV per atom and 147 volumes by 2.2% on average."}, "notes": ["A learned potential took the relaxation's first steps, and DFT finished it. No distortion of lower symmetry was looked for, except any that an order of spins or orbitals brings, so the crystal may be unstable against one.", "The values with spin–orbit coupling rest on a further run, with no atom moved and the spins started along c. All the others leave it out. With Pa to Cm we haven't tested the coupling's effect on the formation energy against measurement, and it can differ much between functionals and between programs.", "The hull is built from a list of measured and predicted phases of these elements, in the same method. Most of those were relaxed by a learned potential and then loosely by DFT, which in a few left the potential's cell as it was.", "In our tests the cohesive energies of 22 transition metals missed by 0.4 eV per atom on average, and a compound carries its elements' errors in proportion.", "In our tests the cohesive energies of Th to Cm missed by up to 1 eV per atom.", "A label such as Cl1 counts that element's sites, in the structure's order.", "The formation energy is relative to fcc Ag, fcc Ca, α-Np and Cl₂ molecules.", "Our list of phases has no other structure of this formula, so none was compared.", "A partly filled 5f shell has several states in r²SCAN, and a calculation can end in one that is up to 0.1 eV per atom above the lowest, with another gap and another ranking of the magnetic orders.", "The moments on neptunium are the spins alone, without the orbital moment, which opposes the spin and is usually as large or larger. The real moments on neptunium, and their order, may be quite different, or they may vanish.", "Neptunium has no stable isotope, so this crystal is radioactive.", "Its gap is called direct or indirect in the zone of the magnetic cell, which is twice as large as the crystal's primitive cell and folds its bands. r²SCAN puts the filled 5f levels of neptunium too high and the empty ones too low, so the real gap may be much wider than r²SCAN's, as it was by 1.5 to 2 eV in our tests of three dioxides.", "r²SCAN+rVV10 can choose the wrong magnetic order, or give one to a crystal that really has none."], "caution": "Some of these results are doubtful; see the notes after them.", "structure": {"cell": {"a": 6.113, "b": 8.129, "c": 6.397, "beta": 92.85}, "sites": [["Ag", "2i", 0, 0.2404, 0], ["Ca", "1g", 0.5, 0, 0.5], ["Np", "1h", 0.5, 0.5, 0.5], ["Cl", "2m", 0.2421, 0, 0.1584], ["Cl", "2n", 0.2409, 0.5, 0.1642], ["Cl", "4o", 0.264, 0.2632, 0.6537]], "relaxed_in": "r²SCAN+rVV10", "before_relaxation": {"source": "a calculated one from the Alexandria database", "space_group": "P-1", "cell": {"a": 6.472, "b": 6.637, "c": 8.259, "alpha": 92.41, "beta": 92.94, "gamma": 95.13}, "sites": [["Ag", "2i", 0.4688, 0.4811, 0.7665], ["Ca", "1a", 0, 0, 0], ["Np", "1b", 0, 0, 0.5], ["Cl", "2i", 0.1986, 0.8319, 0.2672], ["Cl", "2i", 0.2072, 0.8398, 0.738], ["Cl", "2i", 0.2779, 0.3134, 0.5088], ["Cl", "2i", 0.2799, 0.3234, 0.0206]]}}, "values": {"formation_energy_eV_per_atom": -1.813, "energy_above_hull_meV_per_atom": 32, "cohesive_energy_eV_per_atom": 3.81, "band_gap_eV": 0.97, "gap_is_direct": true, "least_direct_gap_eV": 0.97, "density_g_per_cm3": 4.06, "volume_Å3_per_atom": 26.46, "magnetic_order": "antiferromagnetic", "kind_of_order_is_decided_in_this_method": false, "net_moment_μB_per_formula_unit": 0.0, "formation_energy_with_spin_orbit_eV_per_atom": -1.808, "band_gap_with_spin_orbit_eV": 0.91, "dimensions_of_bonding": 3, "is_polar": false, "nearest_neighbours_Å": {"Np–Cl": 2.6, "Ag–Cl": 2.62, "Ca–Cl": 2.63}, "neighbours": {"Ag": "6 Cl (2 at 2.62, 2 at 2.75 and 2 at 2.81 Å) [AgCl₆ octahedron, angles 80 to 98°]", "Ca": "6 Cl (2 at 2.63 and 4 at 2.79 Å) [CaCl₆ octahedron, angles 80 to 100°]", "Np": "6 Cl (2 at 2.60 and 4 at 2.63 Å) [NpCl₆ octahedron, angles 86 to 94°]", "Cl1": "2 Ag at 2.62 Å and 1 Ca at 2.63 Å", "Cl2": "1 Np at 2.60 Å and 2 Ag at 2.75 Å", "Cl3": "1 Np at 2.63 Å, 1 Ca at 2.79 Å and 1 Ag at 2.81 Å"}, "shortest_distances_of_other_pairs_Å": {"Ag–Ag": 3.91}, "lowest_mixture_of_other_formulas": [{"formula": "Ag2NpCl6", "space_group": "Pnnm", "share_of_atoms": 0.75, "formation_energy_eV_per_atom": -1.523, "structure_is_from": "OQMD"}, {"formula": "CaCl2", "space_group": "Pbca", "share_of_atoms": 0.25, "formation_energy_eV_per_atom": -2.808, "structure_is_by_analogy": true}], "energy_above_that_mixture_meV_per_atom": 32}, "notes_on_the_results": {"notes": ["The lowest orders that were compared lie within 1 meV per magnetic atom of each other, so in this method the crystal would order only below about 10 K, if at all, unless other pairs of spins couple more strongly.", "The crystal's relaxation began in space group P-1 with 12 atoms in the primitive cell, and ended within 0.03 Å of the higher symmetry of space group P2/m.", "Through its 6 Cl, Ag shares edges with 2 Ag, and corners with 4 Ca and 4 Np. Through its 6 Cl, Ca shares edges with 2 Np, and corners with 8 Ag. Through its 6 Cl, Np shares edges with 2 Ca, and corners with 8 Ag.", "The crystal's strongest bonds, judged by their lengths, formed layers before its relaxation, and now form a three-dimensional network. A bond that joins them, Ag–Cl, has shortened from 3.14 to 2.81 Å.", "The CaCl₂ in the mixture lies 10 meV per atom below a measured form, which is in space group Pnnm (COD 1011280).", "The magnetic order is undecided, since the lowest states are too close to rank with confidence.", "The gap depends on the order: in r²SCAN+rVV10 and on the same k-points, another state, with a net moment of 3.0 μB per formula unit, has a gap that is 0.10 eV narrower."]}, "run_times": {"relaxation_and_ground_state": ["The learned potential PET-OMat, first guess at the structure, which DFT may not use (12 atoms): 10 s on 4 vCPUs (AMD EPYC).", "r²SCAN+rVV10 single point, 18 runs (spin-polarised): from 49 s (12 atoms, 32 k-points) to 7.1 min (24 atoms, 30 k-points, light settings) on 16 vCPUs (Intel Xeon), summing to 54 min.", "r²SCAN+rVV10 single point (12 atoms, 36 k-points, light settings): 1.8 min on 4 vCPUs (Intel Xeon).", "r²SCAN+rVV10 relaxation, 6 runs (spin-polarised): from 2.9 min (12 atoms, 60 k-points, 2 steps) to 17 min (24 atoms, 36 k-points, 14 steps) on 16 vCPUs (Intel Xeon), summing to 46 min.", "r²SCAN+rVV10 single point with band energies, 4 runs (24 atoms, spin-polarised): from 3.5 min (24 k-points, bands at 14 k-points) to 10 min (72 k-points, bands at 155 k-points) on 16 vCPUs (Intel Xeon), summing to 31 min.", "r²SCAN+rVV10+SOC single point with band energies (24 atoms, 24 k-points, bands at 14 k-points): 11 min on 16 vCPUs (Intel Xeon).", "Together these used 38 vCPU-hours."]}}